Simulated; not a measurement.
{"formula": "RhAuZn2", "space_group": "P4/mmm", "property": "orbital make-up of the electronic states", "method": {"name": "r²SCAN, with Löwdin's projections of the states", "program": "our DFT code", "known_error": "In our tests on 61 crystals, our DFT code and VASP agreed within 0.05 eV on a centre and 1 point on a share nine times in ten, but another choice of orbitals often changes a share by 10 to 60% of itself, and typically moves a centre by 0.1 eV, or by 0.3 for an early metal's d and 0.7 for a metal's p."}, "notes": ["Our DFT code projects the states on free atoms' orbitals, made orthogonal by Löwdin's method, and our own script averages over energy, so counts and shares are approximate.", "A shell's centre is the mean energy of the middle 80% of its filled states, over all its element's atoms, and its marks are the means around their 10% and 90% points. Its count includes its share of the bonds, so a formally empty shell has one too.", "In our tests against measurement (in arXiv:1505.05245 and arXiv:2007.11150), r²SCAN put the d states of Zn and Cd 1.6 to 3.2 eV too high.", "Energies are from the Fermi level, and states are counted down to −12 eV, or −17 for Zn 3d. A shell may have gaps between its marks, so its centre is a mean and needn't be a level. Weight in a distant band can pull a mark far out, and the centre too.", "Densities of states are of both spins, and are converged to about 5%, except beside narrow peaks and in dips. Those at the Fermi level are averaged over about 0.1 eV, so beside a steep edge they take in its tail.", "These states are calculated without spin–orbit coupling, which would split Au 5d."], "caution": "Some of these results are doubtful; see the notes after them.", "structure": {"cell": {"a": 3.142, "c": 5.825}, "sites": [["Rh", "1a", 0, 0, 0], ["Au", "1b", 0, 0, 0.5], ["Zn", "2h", 0.5, 0.5, 0.231]], "relaxed_in": "r²SCAN", "starting_structure": "a calculated one from the Open Quantum Materials Database"}, "values": {"filled_shells": {"Rh 4d": {"electrons_per_atom": 8.8, "centre_eV": -2.4, "lower_mark_eV": -5.2, "upper_mark_eV": -1.2}, "Au 5d": {"electrons_per_atom": 9.8, "centre_eV": -5.26, "lower_mark_eV": -7.3, "upper_mark_eV": -3.5}, "Zn 3d": {"electrons_per_atom": 10.0, "centre_eV": -7.52, "lower_mark_eV": -8.0, "upper_mark_eV": -6.5}}, "states_at_the_fermi_level_per_eV_per_atom": 0.32, "mean_states_per_eV_per_atom_in_ranges_from_the_fermi_level": {"−1.5 to 0 eV": 0.45, "−0.3 to 0 eV": 0.25, "0 to 0.3 eV": 0.29, "0 to 1.5 eV": 0.32}, "shares_at_the_fermi_level_percent": {"Rh 4d": 48, "Au 5d": 4, "Zn 3d": 1, "the rest": 47}, "states_at_the_fermi_level_per_eV_per_atom_of_its_element": {"Rh 4d": 0.62, "Au 5d": 0.049, "Zn 3d": 0.008}}, "ground_state": {"method": "r²SCAN", "program": "our DFT code", "energy_above_hull_meV_per_atom": 23, "magnetic_order": "none"}, "notes_on_the_results": {"notes": ["Within 1.5 eV of the Fermi level the density of states, per eV and atom and averaged over about 0.1 eV, is highest (1.16) at the lower end of that range. Within 1.5 eV of the Fermi level it is lowest (0.22) at −0.30 eV.", "The rest of the states lies in shells that aren't named, such as most elements' outer s, or in no orbital, as between the atoms. At the Fermi level it is so large that the named shells are a poor description. Most metals' empty p shells aren't projected on, so their neighbours' counts and shares take in part of that weight.", "The remaining notes are on the crystal's structure and ground state.", "The crystal lies 23 meV per atom above another structure of this formula, one from OQMD in space group P4/mmm too but with its atoms arranged differently."]}, "run_times": {"this_property": ["Our DFT code, r²SCAN single point with density of states (4 atoms, 726 k-points, 4,851-point k-mesh for the density of states): 16 s on 4 vCPUs (AMD EPYC)."]}}